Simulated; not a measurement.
{"step": "AlH(EtCp)* → AlH* + (EtCp)*", "abbreviations": {"EtCp": "ethylcyclopentadienyl, C7H9"}, "face": "CoAl(110)", "about": "Part of a network of reactions for the thermal atomic layer deposition of CoAl on itself. The slab was cut from the crystal at rev-vdW-DF2's lattice (a = 2.839 Å), and is 6.2 Å thick, with its lowest 50% of atoms held and Al and Co outermost. It's the face that NiAl and RhAl have lowest in rev-vdW-DF2, and its surface energy is 5% above that of CoAl's own lowest, (210), at the middle of the film's range of chemical potentials. In rev-vdW-DF2's tests of this slab with Cl, CO and an adatom, a finer k-mesh than the energies' moved an energy of adsorption by up to 0.02 eV (0.8%), a wider cell (where the site was the same) by 0.006 eV (0.3%), and more held layers by 0.04 eV (1.9%), where the percentages are of those energies' mean size. The clean slab has no moment in rev-vdW-DF2, but r²SCAN+rVV10 has a magnetic state that is 41 meV an atom lower, which isn't used.", "method": "Plane-wave PAW DFT in our DFT code. rev-vdW-DF2 made the structures and vibrations, from starts that learned potentials proposed, and r²SCAN+rVV10, optB88-vdW and RPBE are single points on those structures. optB88-vdW is close kin to rev-vdW-DF2, so their agreement shows little, and RPBE has no dispersion, so it binds large fragments too weakly. A star marks what is adsorbed. Each fragment is alone in its cell on a clean face, where a film that grows is crowded and rough. Energies are electronic, with no zero-point energy unless they say so. The slab is Al32Co32, with its lowest 32 atoms held, in a cell of 0.91 nm² by 25 Å, with a dipole correction. Its k-mesh is 2×2 shifted for structures and 3×3 shifted for energies, which are extrapolated from a Gaussian smearing of 0.2 eV. Each energy had a search for lower electronic states. rev-vdW-DF2's also tested for a magnet, and the other methods have spin only where it found one. Wavenumbers are with the slab held still, so by the reduced mass the stretch of a bond to one of its atoms is too low, by up to about half where that atom is much the lighter. Reactants and products are each at their lowest found, and apart, from runs that aren't among those timed here. Atoms count as bonded within 1.22 times the sum of their covalent radii plus 0.1 Å, and hollows of different stacking aren't told apart.", "search": "The learned potential PET-MAD began 64 scans, and refined the lowest, which it also tried at 24 other places. Another learned potential climbed from 32 copies of the lowest tops. DFT tried 2 of the lowest paths, and a lower one may exist. Moves between sites and conformers are taken to be faster than the step. One calculator jumped between all these structures, which is the likely cause of any warning on its trajectory's energy.", "known_errors": ["Against 15 barriers of small molecules on Ru, Rh, Ir and NiAl, derived from measurements (three are those of functionals that match molecular beams, one of them RPBE), the mean absolute error was 0.41 eV (46% of the mean size) in rev-vdW-DF2, 0.50 (55%) in r²SCAN+rVV10, 0.35 (39%) in optB88-vdW and 0.16 (18%) in RPBE. On average rev-vdW-DF2 put the 7 from the gas 0.56 eV (77%) too low, the 5 splittings on the surface 0.29 eV (31%) too low and the 3 recombinations 0.28 eV (22%) too high. In rev-vdW-DF2, 29 differences between them of over 0.2 eV (0.87 on average) were 58% off, and 86% had the right sign. So rev-vdW-DF2 missed our pass mark (0.2 eV and 25%, with differences under 50% off and 85% right in sign). RPBE met it. Trends between faces are barely tested. No measured case had a halogen, a precursor or a large ligand, or was on Mo or a silicide.", "In all 26 whole reactions that were checked against tabulated enthalpies (of metal halides, carbonyls and RuO₄), all four methods put the way from the gaseous precursor to the film too far uphill, by a mean 1.6 to 1.9 eV a molecule (47% to 57% of the mean size). Their spread doesn't show this error, and how it's shared among the steps is unknown.", "A random 162 steps were searched again on PET-MAD alone, about three times as hard and from another seed. In rev-vdW-DF2 its top was over 0.1 eV lower (about 14% of a typical barrier) in 24, and that much higher in 11. Only 10 of the lower ones were converged saddles that lead to the products, and those were at most 0.5 eV lower.", "As a test of the program alone, VASP made r²SCAN+rVV10 single points on the same structures for 1099 steps of smaller fragments without spin. Its barriers differed from our DFT code's by a mean 0.004 eV (0.6% of their mean size), and by at most 0.03."], "outcome": "On the lowest proposed path DFT found no saddle, and its products relaxed straight back to the reactants. The path may rise further, so the barrier is a lower bound for it. The top is no stationary point: DFT relaxed it with its reacting coordinates held where PET-MAD's path was highest, and with springs on any other bond within the adsorbate that was about to part.", "reaction_energy_eV": {"rev-vdW-DF2": 0.05, "r²SCAN+rVV10": 0.24, "optB88-vdW": -0.08, "RPBE": -0.35, "range": "0.59 eV, 328% of their mean size (0.32 eV without RPBE)", "signs": "differ"}, "in_rev-vdW-DF2": {"apart": {"AlH(EtCp)*": "Al to 2 Al and 2 Co; C to 1 Co (×2); C to 1 Al and 1 Co (×2); H to 1 Co", "AlH*": "Al to 2 Al and 2 Co", "(EtCp)*": "C to 1 Co (×2); C to 1 Al and 1 Co"}, "along_the_path": {"before": {"eV_against_the_top_on_the_structures_mesh": -0.72, "parting_Al1–C16_Å": 2.09, "bonded": "Al to 2 Al and 2 Co; C to 1 Co (×2); C to 1 Al and 1 Co (×2); H to 1 Co"}, "top": {"eV_against_the_top_on_the_structures_mesh": 0.0, "parting_Al1–C16_Å": 3.06, "bonded": "Al to 2 Al and 2 Co; C to 1 Co (×2); C to 1 Al and 1 Co (×2); C to 1 Al; H to 1 Co"}}, "at_the_top": {"bonds_to_the_slab_Å": {"Al1–Co(s)": [2.32, 2.43], "Al1–Al(s)": [2.67, 2.87], "C9–Co(s)": [2.01], "C10–Co(s)": [2.21], "C10–Al(s)": [2.33], "C12–Co(s)": [2.11], "C12–Al(s)": [2.48], "C14–Co(s)": [2.04], "C16–Al(s)": [2.19], "H18–Co(s)": [1.55]}, "own_bonds_Å": {"C2–C6": 1.52, "C6–C9": 1.51, "C9–C10": 1.45, "C10–C12": 1.5, "C12–C14": 1.44, "C9–C16": 1.47, "C14–C16": 1.49, "Al1–H18": 1.89}, "bader_charge_e": -0.63, "bader_charges_e": {"Al1": 0.95, "C2": 0.01, "C6": 0.07, "C9": -0.1, "C10": -0.34, "C12": -0.23, "C14": -0.16, "C16": -0.43}, "work_function_eV": {"clean": 5.0, "with_it": 3.96}, "d_band_centre_of_the_bonded_atoms_when_clean_eV": -0.72, "moment_of_the_cell_μB": 1.21, "largest_move_of_a_slab_atom_Å": 0.31, "structure_Å": "Al1 0.00 0.00 1.75; C2 -1.84 5.75 3.15; H3 -2.90 6.06 3.24; H4 -1.44 6.21 2.23; H5 -1.29 6.17 4.00; C6 -1.68 4.24 3.11; H7 -0.62 3.98 2.95; H8 -1.94 3.82 4.10; C9 -2.52 3.47 2.10; C10 -3.94 3.65 1.89; H11 -4.47 4.53 2.29; C12 -4.61 2.31 1.84; H13 -5.58 2.17 2.32; C14 -3.57 1.31 1.88; H15 -3.69 0.37 2.42; C16 -2.28 2.04 1.90; H17 -1.43 1.62 2.48; H18 0.63 1.75 1.40; Al(s) -1.73 1.35 -0.10; Al(s) 1.59 -0.98 -0.16; Co(s) 0.75 1.39 -0.10; Co(s) -0.92 -0.96 -0.15; Co(s) -2.62 3.73 0.11; Al(s) -5.11 3.76 -0.11; Co(s) -4.27 1.41 -0.04"}}, "doubts": ["Some of these results are doubtful; see the notes after them."], "notes_on_the_results": {"doubts": ["AlH(EtCp)* has a ring that lies on the slab, and holds its Al by only one carbon, so it's well on the way to splitting.", "The top has a moment, but r²SCAN+rVV10 would make the whole slab a magnet. So that method ran without spin, and its energy includes rev-vdW-DF2's change with spin, of -0.01 eV.", "The top has a moment in RPBE that differs from rev-vdW-DF2's by over 2 μB, so that energy may include the slab's own magnetism."]}, "run_times": ["a search for a fragment's poses with the learned potential PET-MAD (82 atoms): 560 s on 16 vCPUs (AMD EPYC).", "a search for a step's saddles with the learned potential PET-MAD (82 atoms): 1,219 s on 16 vCPUs (AMD EPYC).", "rev-vdW-DF2 search for a saddle and its ends in our DFT code, with the learned potential PET-MAD choosing the steps, 2 runs (82 atoms): 191 to 570 s each on 16 vCPUs (AMD EPYC).", "rev-vdW-DF2 relaxation of a slab in our DFT code (64 atoms): 17 s on 16 vCPUs (AMD EPYC).", "rev-vdW-DF2 single point on a slab in our DFT code, with a search for lower electronic states, 4 runs (64 to 82 atoms): 11 to 1,034 s each on 16 vCPUs (AMD EPYC, Intel Xeon).", "r²SCAN+rVV10 single point on a slab in our DFT code, with a search for lower electronic states, 2 runs (64 to 82 atoms): 66 to 104 s each on 16 vCPUs (AMD EPYC).", "optB88-vdW single point on a slab in our DFT code, with a search for lower electronic states, 2 runs (64 to 82 atoms): 23 to 713 s each on 16 vCPUs (AMD EPYC, Intel Xeon).", "RPBE single point on a slab in our DFT code, with a search for lower electronic states, 2 runs (64 to 82 atoms): 18 to 1,594 s each on 16 vCPUs (AMD EPYC, Intel Xeon).", "searches for saddles and their ends with a learned potential, and not DFT (82 atoms): 10 s on one shared H100.", "rev-vdW-DF2 force constants of an adsorbate by finite differences in our DFT code, 3 runs (82 atoms): 522 to 1,254 s each on 16 vCPUs (Intel Xeon)."]}